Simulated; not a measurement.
{"title": "Diffusion of Ca through TiSi₂, by Si vacancies", "series": ["Ca in silicides, on a non-metal's site", "Guests in TiSi₂, on the Si site"], "method": "Plane-wave PAW DFT in our DFT code, in a neutral periodic cell of the ideal crystal, of fixed size, at 0 K, with no zero-point energy or spin–orbit coupling. The learned potential PET-OMat-S 1.0 proposed starting structures, and gives none of the values. r²SCAN relaxed them with quicker settings: a 2×2×2 k-mesh, a smearing of 0.2 eV, coarser grids, larger cores for a host's late metals, and plane waves that fade out around 390 eV. r²SCAN's energies are single points at those structures, on a 6×6×5 mesh (interpolated from a coarser one) with that cutoff at 390 eV and a search for lower electronic and magnetic states, and are extrapolated from a smearing of 0.1 eV to none. PBEsol, RPBE and optB86b-vdW gave single points on the coarse mesh, with spin only where r²SCAN has moments and with those structures stretched to each one's own lattice, and take r²SCAN's correction for the mesh.", "search": "The potential found 19 forms and tried 87 paths between them. r²SCAN then made 17 relaxations, screened the saddles that could matter by single points, and made 11 climbing-image elastic bands, from bent starts. No saddle's vibrations were calculated. The search allows one vacancy, within 5.5 Å of the guest, and at most one host atom on a wrong site, so it leaves out clusters of vacancies. This is diffusion through the perfect lattice, while in a real film grain boundaries are often much faster.", "definitions": "The migration barrier is the highest saddle of the lowest path found on which the guest can travel without end, over the defect's lowest form. The pair has to travel as a whole, so the vacancy must also get round the guest, or leave it and come back. A binding energy is positive where the two attract. The activation energies are the highest saddle over the lone guest on its site, with and without the cost of making the vacancy, and hold at low temperature while few guests are paired. But where a vacancy costs less than the binding energy, most guests on these sites are paired in equilibrium, so the one with equilibrium vacancies counts from the pair, and equals the migration barrier. Clusters aren't allowed for. A guest that prefers another sort of site has to pay that difference too. A removed host atom goes to a reservoir at either of two limits. Each is where the host meets that pure element (hexagonal close-packed Ti; diamond-cubic Si) or, if that comes first, where the other element's vacancies cost nothing. Each method has its own limits, which are named as in r²SCAN. These are outer bounds, which ignore antisites, the host's other compounds and any that the guest would form. A relaxation volume is by how much the defect would swell the crystal at a fixed shape (which the bulk modulus also assumes), and directions are on the conventional cell's three axes.", "known_errors": "Against measurements, the main method's activation energies with equilibrium vacancies, taken at a pure element's chemical potential or midway between the two and not at these records' narrower limits, were 51% off on average (2.25 eV, and at worst 101% too high, for Mo in MoSi₂) for 10 cases in TiC, ZrC, NbC, NiAl, MoSi₂, TiSi₂, CoSi₂ and TiN, and 9 were too high. That misses our mark for the values. The other functionals erred alike. The cell's size and the search's limits explain a part. The rest, which wasn't tested, is probably that real samples are off stoichiometry, and diffuse by clusters of defects or along boundaries. So diffusion in a real film may be many decades faster. The barrier wasn't checked apart from the other terms. In tests, a final mesh 1.6 times as dense moved 9 barriers by 0.01 eV on average (0.4% of their size, and 0.03 eV at most), and 21 vacancies' formation energies by 0.03 eV on average (1.4% of their size, and 0.13 eV at most). Cells of twice the size moved 14 barriers by 0.09 eV on average (3.0% of their size, and 0.39 eV at most), and 12 vacancies' formation energies by 0.07 eV on average (2.3% of their size, and 0.29 eV at most). VASP in our DFT code's place moved 7 barriers by 0.01 eV on average (0.3% of their size, and 0.02 eV at most), and 4 vacancies' formation energies by 0.01 eV on average (0.3% of their size, and 0.02 eV at most). The search can miss a lower path or form. Of 53 routes that a test searched again, twice as hard and with other potentials, 4 ended with a saddle or a resting form over 0.1 eV lower, and 2 with one that much higher, by up to 23% of the barrier. Binding energies are less sure in proportion. The denser mesh moved 7 of them by 0.03 eV on average (9% of their size, and 0.06 eV at most), and the larger cells moved 10 by 0.04 eV (10%, and 0.14 eV at most).", "host": {"name": "TiSi₂", "structure": "the C54 phase", "space_group": "Fddd (70)", "r²SCAN lattice constants, Å": [4.779, 8.227, 8.523], "r²SCAN bulk modulus, GPa": 151, "supercell": "96 sites, at least 11.85 Å from their images", "formation energy, eV per atom": {"r²SCAN": -0.53, "PBEsol": -0.67, "RPBE": -0.52, "optB86b-vdW": -0.55}, "r²SCAN mean Bader charges, e": {"Ti": 1.25, "Si": -0.62}, "r²SCAN chemical potentials, in eV from the pure elements'": {"Ti-rich": {"Ti": 0.0, "Si": -0.79}, "Si-rich": {"Ti": -1.59, "Si": 0.0}}}, "values": {"migration barrier, eV": {"r²SCAN": 1.76, "PBEsol": 1.86, "RPBE": 1.7, "optB86b-vdW": 1.7}, "vacancy's formation energy, eV": {"against pure Si": {"r²SCAN": 2.46, "PBEsol": 2.91, "RPBE": 2.34, "optB86b-vdW": 2.54}, "Ti-rich": {"r²SCAN": 1.67, "PBEsol": 1.91, "RPBE": 1.56, "optB86b-vdW": 1.72}, "Si-rich": {"r²SCAN": 2.46, "PBEsol": 2.91, "RPBE": 2.34, "optB86b-vdW": 2.54}}, "activation energy with equilibrium vacancies, eV": {"Ti-rich": {"r²SCAN": 1.99, "PBEsol": 2.29, "RPBE": 1.91, "optB86b-vdW": 2.05}, "Si-rich": {"r²SCAN": 2.78, "PBEsol": 3.3, "RPBE": 2.68, "optB86b-vdW": 2.88}}, "binding energy of the lowest pair, eV": {"r²SCAN": 1.45, "PBEsol": 1.48, "RPBE": 1.36, "optB86b-vdW": 1.37}, "activation energy at a fixed concentration of vacancies, eV": {"r²SCAN": 0.32, "PBEsol": 0.39, "RPBE": 0.34, "optB86b-vdW": 0.34}, "r²SCAN binding energy of a pair 5.44 Å apart, partly with the quicker settings, eV": 0.15, "the path's highest hop that moves the guest": {"in which": "the guest moves 2.4 Å", "its top over the lowest pair, eV": {"r²SCAN": 1.74, "PBEsol": 1.68, "RPBE": 1.7, "optB86b-vdW": 1.65}}, "directions": "That barrier is for travel along [1 -1 0] or any equivalent. A vacancy that goes further than 5.5 Å from the guest wasn't tried, and might open more directions at that barrier.", "migration barrier in all three dimensions (an upper bound), eV": {"r²SCAN": 1.79, "PBEsol": 1.94, "RPBE": 1.76, "optB86b-vdW": 1.7}, "agreement": "r²SCAN, PBEsol, RPBE and optB86b-vdW put the migration barrier from 1.70 to 1.86 eV, a spread of 9% of r²SCAN's value."}, "rates": {"about": "Each is log₁₀ of a rate in s⁻¹, as ν exp(−E/kT) with that functional's energy. ν is 3.1 THz, the frequency in a sine-shaped well of the limiting hop's r²SCAN height, length and mass. That leaves out the entropy and the number of equivalent hops, which can add two or more decades, and an error of 0.1 eV is 0.75 decades at 400 °C.", "one pair's passages over the highest saddle": {"100 °C": {"r²SCAN": -11.3, "PBEsol": -12.7, "RPBE": -10.5, "optB86b-vdW": -10.5}, "400 °C": {"r²SCAN": -0.7, "PBEsol": -1.4, "RPBE": -0.2, "optB86b-vdW": -0.3}, "800 °C": {"r²SCAN": 4.2, "PBEsol": 3.7, "RPBE": 4.5, "optB86b-vdW": 4.5}}}, "the lowest form, in r²SCAN": {"form": "The guest lies off the sites, 0.76 Å from the nearest. Empty sites: Si (0.8 Å from the guest), Si (1.8 Å from the guest).", "guest's nearest atoms' distances, Å": {"Ti": [2.58, 2.63, 3.08, 3.11, 3.15], "Si": [2.75, 2.75, 2.83, 2.9, 3.15, 3.16, 3.35]}, "guest's Bader charge, e": 1.11, "guest's Bader volume, Å³": 12.2, "guest's moment, μB": 0.0, "relaxation volume, Å³": 11.0, "atoms around the guest (x y z from it, Å)": "Ti -1.70 -1.03 -1.64; Ti 2.21 1.22 0.73; Si 2.08 -1.66 0.67; Si -0.34 2.64 0.67; Si -1.56 1.82 -1.50; Si 0.82 -2.32 -1.53; Ti 0.87 -0.95 2.80; Ti -2.80 1.17 0.64; Si -1.52 0.38 2.73; Ti -0.34 -3.07 0.62; Si -2.66 -1.58 0.63; Si 0.79 1.76 2.74"}, "the highest saddle, in r²SCAN": {"on a hop in which": "an atom of Si moves 2.66 Å", "that atom's nearest atoms' distances, Å": {"Ti": [2.42, 2.45, 3.05, 3.14], "Si": [2.51, 2.56, 2.56, 2.63]}, "guest's nearest atoms' distances, Å": {"Ti": [2.69, 2.74, 2.77, 2.84, 2.95], "Si": [2.75, 2.75, 2.8, 2.85, 2.87, 3.1, 3.14, 3.15, 3.17]}, "guest's Bader charge, e": 1.05, "guest's Bader volume, Å³": 11.3, "guest's moment, μB": 0.0, "relaxation volume, Å³": 15.9, "atoms around the guest (x y z from it, Å)": "Ti 1.27 -0.80 2.23; Ti -1.26 -0.81 -2.29; Si -1.38 0.67 2.28; Si 1.34 0.64 -2.32; Ti -2.40 1.37 -0.02; Si 0.02 2.80 -0.03; Ti 2.49 1.36 -0.04; Si 2.41 -1.52 0.02; Si -2.45 -1.49 -0.09; Ti 0.01 -2.95 -0.03; Si 1.19 1.97 2.08; Si -1.16 1.96 -2.15; Si -1.15 -2.07 2.07; Si 1.16 -2.05 -2.13"}, "path": {"about": "Energies here are r²SCAN's with the quicker settings, over form A, which is the lowest with the final ones. These hops can be repeated without end, and each round advances the guest by 2.38 Å along [1 -1 0] on average.", "forms": {"A": {"energy, eV": 0.0, "form": "The guest lies off the sites, 0.76 Å from the nearest. Empty sites: Si (0.8 Å from the guest), Si (1.8 Å from the guest)."}, "B": {"energy, eV": 0.17, "form": "The guest lies off the sites, 0.76 Å from the nearest. Empty or shared sites: Si (0.8 Å from the guest), Si (1.8 Å from the guest), Si (4.0 Å from the guest). An atom of Si (3.1 Å from the guest) lies off the sites, 2.32 Å from an atom of Si."}, "C": {"energy, eV": 1.27, "form": "The guest is on a site of Si, 0.09 Å from its centre. Empty site: Si (5.4 Å from the guest)."}, "D": {"energy, eV": 1.3, "form": "The guest is on a site of Si, 0.07 Å from its centre. Empty site: Si (4.7 Å from the guest)."}, "E": {"energy, eV": 1.21, "form": "The guest is on a site of Si, 0.21 Å from its centre. Empty site: Si (2.6 Å from the guest)."}}, "hops": [{"from": "A", "to": "B", "in which": "an atom of Si moves 1.28 Å", "top, eV": 0.21}, {"from": "B", "to": "C", "in which": "an atom of Si moves 2.67 Å and an atom of Si moves 1.26 Å", "top, eV": 1.52}, {"from": "C", "to": "D", "in which": "an atom of Si moves 2.66 Å", "top, eV": 1.67}, {"from": "D", "to": "E", "in which": "an atom of Si moves 2.63 Å", "top, eV": 1.58}, {"from": "E", "to": "E", "in which": "the guest moves 2.4 Å", "top, eV": 1.72}, {"from": "E", "to": "D", "in which": "an atom of Si moves 2.63 Å", "top, eV": 1.58}, {"from": "D", "to": "C", "in which": "an atom of Si moves 2.66 Å", "top, eV": 1.67}, {"from": "C", "to": "B", "in which": "an atom of Si moves 2.67 Å and an atom of Si moves 1.26 Å", "top, eV": 1.52}, {"from": "B", "to": "A", "in which": "an atom of Si moves 1.28 Å", "top, eV": 0.21}, {"from": "A", "to": "A", "in which": "the guest moves 1.0 Å", "top, eV": 0.04}]}, "run_times": ["r²SCAN relaxation of the perfect supercell, in our DFT code (96 atoms): 31 s on 16 vCPUs (AMD EPYC).", "r²SCAN single points at the full cutoff, on the fine mesh with a search for lower electronic states, and on the coarse mesh, in our DFT code, 2 runs (95 to 96 atoms): 373 to 463 s each on 16 vCPUs (AMD EPYC).", "single points in PBEsol, RPBE, optB86b-vdW, in our DFT code, 2 runs (95 to 96 atoms): 45 to 50 s each on 8 vCPUs (AMD EPYC).", "relaxations of a reference crystal or molecule in each functional, in our DFT code, 8 runs (2 to 8 atoms): 5 to 85 s each on 8 vCPUs (AMD EPYC, Intel Xeon 6975P-C).", "a search for forms and paths with the learned potential PET-OMat-S 1.0, which only proposes structures (95 atoms): 358 s on 8 vCPUs (AMD EPYC).", "a stretch of the search for the lowest path, which is many r²SCAN relaxations and elastic bands, in our DFT code (95 atoms): 131 s on one H100.", "r²SCAN single points at the full cutoff, on the fine mesh with a search for lower electronic states, and on the coarse mesh, in our DFT code, 9 runs (95 to 96 atoms): 22 to 26 s each on one H100.", "single points in PBEsol, RPBE, optB86b-vdW, in our DFT code, 2 runs (95 to 96 atoms): 15 to 33 s each on one H100.", "a search for single sites' forms with the learned potential PET-OMat-S 1.0, which only proposes structures, 2 runs (95 to 96 atoms): 37 to 204 s each on 4 vCPUs (AMD EPYC, Intel Xeon).", "r²SCAN relaxations of one site, in our DFT code, 2 runs (95 to 96 atoms): 39 to 213 s each on 8 vCPUs (AMD EPYC, AMD EPYC 9755)."]}